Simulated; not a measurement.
{"formula": "Rb5Li6B11O22", "space_group": "C2", "property": "relaxed structure and ground state", "method": {"name": "PBE", "program": "dft", "in_general": "The crystal is relaxed with density functional theory in a plane-wave PAW code, using PBE, a GGA functional, with spin. DFT starts from a learned potential's guess (PET-MAD or PET-OMat) where that lies near the starting structure, and from the starting structure too where the guess goes far. A few collinear magnetic orders are tried wherever a moment survives, and the relaxation keeps the starting symmetry unless such an order lowers it. All this is at 0 K, for perfectly ordered crystals, without zero-point energy, spin–orbit coupling, a Hubbard U or long-range dispersion forces."}, "structure": {"cell": {"a": 11.839, "b": 7.179, "c": 14.033, "beta": 107.91}, "sites": [["Rb", "2a", 0, 0, 0], ["Rb", "4c", 0.1805, 0.1464, 0.7855], ["Rb", "4c", 0.1971, 0.3376, 0.4121], ["Li", "4c", 0.084, 0.5189, 0.5925], ["Li", "4c", 0.2081, 0.3131, 0.0473], ["Li", "4c", 0.2283, 0.6727, 0.7659], ["B", "2b", 0, 0.1393, 0.5], ["B", "4c", 0.0059, 0.8455, 0.4104], ["B", "4c", 0.0141, 0.7099, 0.7632], ["B", "4c", 0.0481, 0.4174, 0.1636], ["B", "4c", 0.1467, 0.5589, 0.9246], ["B", "4c", 0.154, 0.9049, 0.319], ["O", "2b", 0, 0.328, 0.5], ["O", "2b", 0, 0.7398, 0.5], ["O", "4c", 0.0447, 0.0365, 0.5891], ["O", "4c", 0.052, 0.5297, 0.2454], ["O", "4c", 0.0633, 0.4132, 0.9148], ["O", "4c", 0.0624, 0.7386, 0.6793], ["O", "4c", 0.0663, 0.8604, 0.2286], ["O", "4c", 0.1208, 0.7048, 0.8554], ["O", "4c", 0.1303, 0.8673, 0.4088], ["O", "4c", 0.14, 0.3146, 0.1579], ["O", "4c", 0.2416, 0.481, 0.6801], ["O", "4c", 0.25, 0.0558, 0.0015]], "relaxed_in": "PBE", "starting_structure": "a measured one from the Crystallography Open Database", "before_relaxation": {"space_group": "C2", "cell": {"a": 11.625, "b": 7.101, "c": 13.744, "beta": 106.87}, "sites": [["Rb", "2a", 0, 0, 0], ["Rb", "4c", 0.1758, 0.1466, 0.7871], ["Rb", "4c", 0.2034, 0.3501, 0.4114], ["Li", "4c", 0.0799, 0.5226, 0.5963], ["Li", "4c", 0.2077, 0.3151, 0.0458], ["Li", "4c", 0.2266, 0.6755, 0.7673], ["B", "2b", 0, 0.1541, 0.5], ["B", "4c", 0.0058, 0.8561, 0.4099], ["B", "4c", 0.0134, 0.7168, 0.7655], ["B", "4c", 0.048, 0.4195, 0.1646], ["B", "4c", 0.1471, 0.5635, 0.9269], ["B", "4c", 0.1573, 0.9113, 0.3168], ["O", "2b", 0, 0.3392, 0.5], ["O", "2b", 0, 0.7504, 0.5], ["O", "4c", 0.0457, 0.0479, 0.5894], ["O", "4c", 0.0498, 0.5354, 0.2453], ["O", "4c", 0.0629, 0.416, 0.9139], ["O", "4c", 0.0642, 0.7543, 0.6813], ["O", "4c", 0.0698, 0.8657, 0.225], ["O", "4c", 0.1184, 0.7156, 0.8587], ["O", "4c", 0.1306, 0.8768, 0.4061], ["O", "4c", 0.14, 0.3174, 0.1591], ["O", "4c", 0.2362, 0.4804, 0.6836], ["O", "4c", 0.2495, 0.0596, 0.0011]]}}, "values": {"volume_Å3_per_atom": 12.9, "density_g_per_cm3": 2.75, "formation_energy_eV_per_atom": -2.337, "band_gap_eV": 4.33, "least_direct_gap_eV": 4.49, "magnetic_order": "none"}, "measured": ["Measured at 153 K: a = 11.625 Å, b = 7.101 Å, c = 13.744 Å and β = 106.87° (Yang et al., Crystal Growth & Design, 2011; COD 4500907). The relaxed volume is 4.5% larger. In the measured cell, the relaxed fractional coordinates put every atom within 0.11 Å of its measured place."], "notes_on_the_results": {"notes": ["Relaxed Rb₅Li₆B₁₁O₂₂: space group C2, 44 atoms in the primitive cell, 12.90 Å³ per atom, 2.75 g/cm³", "Neighbours: Rb1 has 10 O at 2.98 to 3.53 Å and 2 Li at 3.25 Å. Rb2 has 10 O at 2.84 to 3.53 Å and 2 Li at 3.33 and 3.47 Å [1 more O at 3.82 Å]. Rb3 has 10 O at 2.72 to 3.58 Å and 1 Li at 3.13 Å [2 more O at 3.78 to 3.88 Å]. Li1 has 4 O at 1.91 to 2.10 Å [LiO₄, with angles of 70 to 144°]. Li2 has 5 O at 1.96 to 2.23 Å. Li3 has 4 O at 1.87 to 2.06 Å [LiO₄, with angles of 71 to 134°]. B1, B4, B5 and B6 have 3 O at 1.34 to 1.43 Å. B2 and B3 have 4 O at 1.47 to 1.51 Å. O1, O10, O11 and O12 have 1 B at 1.34 to 1.35 Å, 2 Li at 1.87 to 2.07 Å and 2 Rb at 2.96 to 3.24 Å. O2 and O6 have 2 B at 1.47 to 1.49 Å (119 to 120° apart) and 2 Li at 2.02 to 2.10 Å. O3, O4 and O9 have 2 B at 1.39 to 1.50 Å (116 to 123° apart) and 2 Rb (1 at 2.72 to 2.84 and 1 at 3.38 to 3.47 Å). O5 has 2 B at 1.42 and 1.43 Å (121° apart), 1 Li at 2.23 Å and 2 Rb at 3.23 and 3.37 Å. O7 has 2 B at 1.41 and 1.47 Å (114° apart) and 3 Rb (1 at 3.22, 1 at 3.43 and 1 at 3.53 Å). O8 has 2 B at 1.40 and 1.51 Å (124° apart), 2 Li at 2.06 and 2.21 Å and 2 Rb at 3.45 and 3.53 Å. The shortest Li–B distance is 2.42 Å, Li–Li 2.69 Å and Rb–B 3.28 Å.", "Formation energy: −2.337 eV per atom, from bcc Rb (space group Im-3m), bcc Li (space group Im-3m), α-rhombohedral B (space group R-3m) and O₂ molecules.", "Magnetism: no moments survive from a start with parallel spins.", "Band gap (PBE): 4.33 eV, indirect, from a point near k = (0, 0.67, 0) to Γ. The least direct gap is 4.49 eV, at Γ. Here k is in the reciprocal axes of the conventional cell."]}, "run_times": {"this_calculation": ["The learned potential PET-MAD, first guess at the structure, which DFT may not use (44 atoms): 37 s on 4 vCPUs (Intel Xeon).", "PBE single point, 2 runs (44 atoms): 13 s (24 k-points, spin-polarised) and 19 s (72 k-points) on 16 vCPUs (AMD EPYC).", "PBE relaxation (44 atoms, 24 k-points, 7 steps): 15 s on 16 vCPUs (AMD EPYC).", "PBE single point with band energies, 2 runs (44 atoms, 24 k-points): 11 s (bands at 15 k-points) and 20 s (bands at 53 k-points) on 16 vCPUs (AMD EPYC).", "Together these used 23 vCPU-minutes."]}}